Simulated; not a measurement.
{"formula": "CeCr4S8", "space_group": "R-3m", "property": "band gap", "method": {"name": "HSE06, without phonons or spin–orbit coupling", "program": "dft", "known_error": "In our tests HSE06 and r²SCAN disagreed on which magnets are half-metals, as on Co₂MnSi and Co₂FeSi, and we have no test of one spin's gap against measurement."}, "notes": ["HSE06 exaggerates a metal's splitting of the spins, and can make a half-metal of one that really has no such gap, or no moments.", "The calculation keeps the crystal's symmetry, so it could miss a gap that needs orbitals or charges to order, or atoms to pair.", "The remaining notes are on the crystal's structure and ground state.", "r²SCAN leaves the 4f electron of trivalent Ce at the Fermi level, which can make an insulator a metal. A partly filled 4f shell has several states in r²SCAN, and a calculation can end in one that is up to 0.1 eV per atom above the lowest.", "r²SCAN can choose the wrong magnetic order, or give one to a crystal that really has none."], "caution": "Some of these results are doubtful; see the notes after them.", "values": {"band_gap_eV": 0.0, "gap_of_one_spin_eV": 2.4}, "structure": {"cell": {"a": 6.956, "c": 18.807}, "sites": [["Ce", "3a", 0, 0, 0], ["Cr", "3b", 0, 0, 0.5], ["Cr", "9d", 0.5, 0, 0.5], ["S", "6c", 0, 0, 0.2359], ["S", "18h", 0.1641, 0.8359, 0.5711]], "relaxed_in": "r²SCAN", "starting_structure": "a calculated one from the Alexandria database"}, "ground_state": {"method": "r²SCAN", "program": "dft", "energy_above_hull_meV_per_atom": 43, "band_gap_eV": 0.16, "magnetic_order": "ferrimagnetic", "kind_of_order_is_decided_in_this_method": false}, "notes_on_the_results": {"notes": ["HSE06 closes the semilocal gap, though in our runs on magnetic salts it nearly always widened so narrow a gap, so its electrons may have settled in another state.", "The valence and conduction bands overlap, by at least 0.48 eV.", "It is a half-metal in HSE06: the minority spin has a gap of 2.40 eV, with the Fermi level about 0.2 eV above the gap's lower edge.", "HSE06's state is the lower of two that were found with the d or f orbitals filled differently, by 2 meV per atom.", "In r²SCAN it isn't a half-metal."]}, "run_times": {"this_property": ["HSE06 single point with band energies, 2 runs (13 atoms, 3×3×3 k-mesh, bands at 7 k-points, spin-polarised): 2.3 to 7.1 min each on 16 vCPUs (Intel Xeon).", "PBEsol+U single point, 6 runs (13 atoms, 16 k-points, spin-polarised): 9 to 38 s each on 4 vCPUs (Intel Xeon), summing to 1.8 min.", "PBEsol+U search for the lowest filling of the orbitals (13 atoms, 16 k-points, spin-polarised, light settings): 57 s on 4 vCPUs (Intel Xeon).", "Together these used 2.7 vCPU-hours."]}}